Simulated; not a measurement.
{"formula": "LaPd4Bi4", "space_group": "I4/m", "property": "plasma frequency and Fermi velocity", "method": {"name": "r²SCAN+rVV10", "program": "The DFT code and BoltzTraP2 26.3.1", "known_error": "In our tests on 28 metals, its plasma frequencies missed the measured ones by 13% in the median and were mostly too high, most of all in the magnets Fe and FeSn, at 1.7 and 2.6 times the measured."}, "notes": ["BoltzTraP2 interpolated the bands from 1076 irreducible k-points. The sums over the Fermi surface are at 300 K, without spin–orbit coupling. The plasma frequency is Drude's, unscreened. All electrons are taken to have one mean free path λ, which isn't calculated. Correlations that make electrons heavier are left out."], "structure": {"cell": {"a": 9.819, "c": 4.647}, "sites": [["La", "2a", 0, 0, 0], ["Pd", "8h", 0.3051, 0.4302, 0], ["Bi", "8h", 0.1523, 0.6618, 0]], "relaxed_in": "r²SCAN+rVV10", "starting_structure": "a calculated one from the Alexandria database"}, "values": {"plasma_frequency_eV": 3.18, "rms_fermi_velocity_1e5_m_per_s": 4.33, "resistivity_times_mean_free_path_1e-16_ohm_m2": 23.3, "lowest_plasma_frequency_eV": 2.73, "highest_plasma_frequency_eV": 3.94, "resistivity_times_mean_free_path_along_best_axis_1e-16_ohm_m2": 17.3, "resistivity_times_mean_free_path_along_worst_axis_1e-16_ohm_m2": 28.3}, "ground_state": {"method": "r²SCAN+rVV10", "program": "dft", "energy_above_hull_meV_per_atom": 95, "magnetic_order": "none"}, "notes_on_the_results": {"notes": ["The plasma frequency is 2.73 eV in the ab plane and 3.94 along c, with a root mean square of 3.18. On their own k-mesh, these sums have 0.51 states per eV and atom at the Fermi level.", "The resistivity times λ is 28.3 × 10⁻¹⁶ Ω m² in the ab plane and 17.3 along c, with a harmonic mean of 23.3."]}, "run_times": {"this_property": ["r²SCAN+rVV10 single point with band energies, 7 runs (9 atoms, 192 k-points): from 7 s (bands at 50 k-points) to 33 s (bands at 1,076 k-points) on 16 vCPUs (AMD EPYC), summing to 2.0 min.", "BoltzTraP2, band interpolation and Boltzmann transport, 4 runs (9 atoms, 4 bands): from 3 s (50 irreducible k-points) to 7 s (1,076 irreducible k-points) on 4 vCPUs (AMD EPYC), summing to 16 s.", "Together these used 34 vCPU-minutes."]}}